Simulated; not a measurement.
{"formula": "Na4P2S6", "space_group": "C2/m", "property": "Seebeck coefficient against doping and temperature", "of": {"carriers": "holes"}, "method": {"name": "Boltzmann equation at a constant relaxation time, on r²SCAN's bands with spin–orbit coupling", "program": "The DFT code and BoltzTraP2 26.3.1", "known_error": "In our only tests with gaps over 1 eV in r²SCAN, on three oxides and TiCoSb, whose gaps reach 2.2 eV, it fell short of all 14 measured coefficients, typically by a third."}, "notes": ["BoltzTraP2 interpolated the bands from 238 k-points that symmetry leaves distinct, and misses further points near the edges by about 1 meV.", "Each mass is that of one parabolic band with as many holes and the same conductivity or Seebeck coefficient.", "The values without an axis are for grains of all orientations side by side. In so low a symmetry the axes are the conductivity's principal ones, which are found anew at each doping and temperature.", "While one sign of carrier conducts, the coefficient depends on how the relaxation time changes with energy, and not on its length. The second set of values has scattering in proportion to the density of states, which in doped crystals missed measurements by more, nearly always falling short, and sometimes had the wrong sign.", "The highest power factor is sought among the dopings of 10¹⁷ to 10²¹ per cm³ that give the coefficient the carriers' own sign, and leave the Fermi level within 0.5 eV of the gap.", "Doping only moves the Fermi level in the static crystal's bands, which is crude at 10²¹ per cm³. Phonon drag and polarons are left out, and whether the crystal can be so doped or so heated isn't calculated.", "The remaining notes are on the crystal's structure and ground state.", "The gap in r²SCAN is typically 20 to 30% too narrow, by our tests."], "caution": "The crystal's structure or ground state is in some doubt; see the notes after the results.", "values": {"net_doping_per_cm3": [1e+18, 1e+19, 1e+20, 1e+21], "seebeck_coefficient_microvolt_per_K": {"300 K": [624, 426, 234, 75], "600 K": [705, 507, 310, 124], "900 K": [747, 548, 351, 158]}, "seebeck_coefficient_with_scattering_by_density_of_states_microvolt_per_K": {"300 K": [570, 372, 183, 56], "600 K": [661, 463, 268, 94], "900 K": [707, 509, 312, 122]}, "seebeck_coefficient_by_axis_microvolt_per_K": {"best conducting": {"300 K": [624, 426, 234, 72], "600 K": [701, 503, 306, 117], "900 K": [739, 541, 343, 148]}, "second": {"300 K": [620, 423, 237, 102], "600 K": [738, 540, 343, 156], "900 K": [778, 580, 382, 184]}, "third": {"300 K": [635, 436, 230, 11], "600 K": [660, 462, 262, 76], "900 K": [723, 526, 330, 168]}}, "conductivity_over_relaxation_time_1e18_per_ohm_m_s": {"300 K": [0.016, 0.16, 1.6, 13], "600 K": [0.014, 0.14, 1.4, 12], "900 K": [0.012, 0.12, 1.1, 10]}, "conductivity_over_relaxation_time_by_axis_1e18_per_ohm_m_s": {"best conducting": {"300 K": [0.037, 0.37, 3.6, 30], "600 K": [0.031, 0.31, 3.0, 26], "900 K": [0.025, 0.25, 2.5, 22]}, "second": {"300 K": [0.008, 0.079, 0.78, 7.9], "600 K": [0.0077, 0.077, 0.77, 8.1], "900 K": [0.0075, 0.075, 0.76, 7.5]}, "third": {"300 K": [0.0038, 0.038, 0.37, 1.7], "600 K": [0.0027, 0.027, 0.25, 1.4], "900 K": [0.0019, 0.019, 0.18, 1.3]}}, "fermi_level_below_the_valence_band_top_eV": {"300 K": [-0.13, -0.07, 0.0, 0.11], "600 K": [-0.31, -0.19, -0.07, 0.09], "900 K": [-0.51, -0.33, -0.15, 0.06]}, "conductivity_mass_in_electron_masses": {"300 K": [1.7, 1.7, 1.8, 2.1], "600 K": [2.1, 2.1, 2.1, 2.4], "900 K": [2.4, 2.4, 2.5, 2.8]}, "seebeck_mass_in_electron_masses": {"300 K": [2.8, 2.8, 2.8, 2.6], "600 K": [2.6, 2.6, 2.6, 2.3], "900 K": [2.4, 2.4, 2.4, 2.2]}, "highest_power_factor_over_relaxation_time_1e10_W_per_m_K2_s": {"300 K": 10, "600 K": 20, "900 K": 26}, "doping_at_that_power_factor_per_cm3": {"300 K": 3e+20, "600 K": 5e+20, "900 K": 8e+20}, "seebeck_coefficient_at_that_power_factor_microvolt_per_K": {"300 K": 148, "600 K": 171, "900 K": 180}, "gap_of_these_bands_eV": 3.19}, "structure": {"cell": {"a": 6.747, "b": 11.214, "c": 7.53, "beta": 107.03}, "sites": [["Na", "4g", 0, 0.1627, 0], ["Na", "4h", 0, 0.3159, 0.5], ["P", "4i", 0.4457, 0, 0.8421], ["S", "4i", 0.2947, 0, 0.2426], ["S", "8j", 0.2232, 0.3488, 0.2314]], "relaxed_in": "r²SCAN", "starting_structure": "a calculated one from the Materials Project"}, "ground_state": {"method": "r²SCAN", "program": "dft", "energy_above_hull_meV_per_atom": 0, "magnetic_order": "none"}, "notes_on_the_results": {"notes": ["The bands have a gap of 3.19 eV, against a gap of 3.19 eV without spin–orbit coupling.", "Within 0.3 eV of their top, the valence bands have maxima at the zone-boundary point k = (0, 1, 0) (one valley) and at the zone-boundary point k = (0, 1, 0.5) (one valley, 0.29 eV lower). Here k is in the reciprocal axes of the conventional cell. Valleys with a barrier of under 15 meV between them count as one.", "The remaining notes are on the crystal's structure and ground state.", "Learned potentials relaxed some other structures of this formula and put them higher, and DFT didn't calculate them, so one may still be lower."]}, "run_times": {"this_property": ["r²SCAN+SOC single point with band energies, 3 runs (12 atoms, 32 k-points): from 7 s (bands at 5 k-points) to 32 s (bands at 218 k-points) on 16 vCPUs (AMD EPYC), summing to 53 s.", "BoltzTraP2, band interpolation and Boltzmann transport (12 atoms, 12 bands, 238 irreducible k-points): 9 s on 4 vCPUs (AMD EPYC).", "BoltzTraP2, band interpolation and search for valleys (12 atoms, 12 bands, 238 irreducible k-points): 4 s on 4 vCPUs (AMD EPYC).", "Together these used 15 vCPU-minutes."]}}